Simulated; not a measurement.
{"formula": "HfRhPd2", "space_group": "P4/mmm", "property": "optical response and colour of a metal", "method": {"name": "r²SCAN", "program": "dft", "known_error": "In our tests on 21 metals, its reflectance near 633 nm missed the measured one by 4 percentage points in the median, but by 19 to 28 in copper, TiN and AuAl₂, and in an earlier test by 38 in VN."}, "notes": ["The spectrum is that of independent particles, without local fields or spin–orbit coupling. The free electrons' damping isn't calculated, but taken as 0.1 eV. The transitions between bands are smeared by 0.1 eV, and their lifetimes, which would smooth peaks and dips, are left out.", "A reflectance is a flat surface's at normal incidence, and the colour is that of its mirror reflection in daylight. They and ε are means over polarisations. The film is free-standing and has that mean ε, and the sunlight is AM1.5G. The sphere is far smaller than the wavelength, and a value for a range is a mean over photon energy.", "The lowest plasmon is taken as the first energy at which ε₁ rises through zero with an ε₂ under 2, or under 5 if that zero is sharp. The strongest peak of energy loss can lie far higher. Over 8 eV ε₁ often grazes zero, so the plasmon can be many eV wide, and another zero could have counted. Its energy hasn't been tested against measurement."], "values": {"unscreened_plasma_energy_of_free_electrons_eV": 4.4, "least_unscreened_plasma_energy_over_polarisations_eV": 4.13, "polarisation_of_plasmon_and_onset": "along c", "lowest_plasmon_eV": 9.74, "interband_onset_eV": null, "reflectance_percent": {"450 nm": 59, "550 nm": 56, "633 nm": 50, "650 nm": 49}, "permittivity_at_633_nm": {"ε1": 22, "ε2": 20}, "interband_ε2": {"0.5 eV": 21, "0.75 eV": 20, "1 eV": 19, "1.25 eV": 15, "1.5 eV": 12, "2 eV": 21, "3 eV": 31, "5 eV": 9.5}, "colour_CIELAB": {"L*": 79, "a*": -2, "b*": -4, "C*": 5}, "sunlight_absorbed_by_an_opaque_piece_percent": 47, "daylight_through_a_10_nm_film_percent": 14, "width_of_hyperbolic_range_eV": 0.0, "absorption_of_a_small_sphere_in_water_um2_per_um3": {"400 to 700 nm": 6.7, "700 to 1350 nm": 5.2}, "mean_interband_ε2_from_800_to_2500_nm": 17}, "structure": {"cell": {"a": 3.92, "c": 4.036}, "sites": [["Hf", "1a", 0, 0, 0], ["Rh", "1c", 0.5, 0.5, 0], ["Pd", "2e", 0, 0.5, 0.5]], "relaxed_in": "r²SCAN", "starting_structure": "a calculated one from the Alexandria database"}, "ground_state": {"method": "r²SCAN", "program": "dft", "energy_above_hull_meV_per_atom": 29, "magnetic_order": "none"}, "notes_on_the_results": {"notes": ["The free electrons' plasma energy is 4.40 eV (4.1 across c and 4.9 along c). The plasmon is given for light polarised along c, where the crystal conducts best. That polarisation's ε₁ first rises through zero at 1.09 eV, but with an ε₂ of 16 that is too damped to count as a plasmon. The lowest zero that is sharp, or has little loss, is the plasmon at 9.74 eV.", "Up to 8 eV, the mean ε₂ of the transitions between bands has a local peak of 33 at 2.8 eV. For light polarised along c, the ε₂ of the transitions between bands is already over 1 at 0.3 eV, the lowest energy that is looked at, so no onset is given. A clear window, in which it stays under 1 just above the plasmon, is looked for only where the plasmon lies under 5 eV.", "Between 0.5 and 5 eV, a small sphere of it in water absorbs with its most prominent peak at 1.28 eV, where its cross-section for each volume is 6.9 μm² per μm³ and ε is 4.6 + 14i for the polarisation that absorbs most. By 5 eV that cross-section has risen further, to 53. The sphere's plasmon needs ε₁ near −3.5 and a small ε₂.", "From 3.57 eV to 3.86 eV, ε₁ is negative for one polarisation and positive for another, and that is the widest of several such stretches. But to count as hyperbolic it has to be larger in size than ε₂ in both, and no such range is 0.05 eV wide. Within that stretch it comes nearest at 3.68 eV, where ε is −5.6 + 17i across c and 1.8 + 14i along c."]}, "run_times": {"this_property": ["r²SCAN single point with independent-particle optics (4 atoms, 896 k-points, 448-point k-mesh for the optics, 80 bands, k·p interpolation between the k-points): 46 s on 4 vCPUs (AMD EPYC)."]}}